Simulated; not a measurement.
{"formula": "VCuZn6", "space_group": "Amm2", "property": "orbital make-up of the electronic states", "method": {"name": "r²SCAN, with Löwdin's projections of the states", "program": "our DFT code", "known_error": "In our tests on 61 crystals, our DFT code and VASP agreed within 0.05 eV on a centre and 1 point on a share nine times in ten, but another choice of orbitals often changes a share by 10 to 60% of itself, and typically moves a centre by 0.1 eV, or by 0.3 for an early metal's d and 0.7 for a metal's p."}, "notes": ["Our DFT code projects the states on free atoms' orbitals, made orthogonal by Löwdin's method, and our own script averages over energy, so counts and shares are approximate.", "A shell's centre is the mean energy of the middle 80% of its filled states, over all its element's atoms, and its marks are the means around their 10% and 90% points. Its count includes its share of the bonds, so a formally empty shell has one too.", "In our tests against measurement (in arXiv:1505.05245 and arXiv:2007.11150), r²SCAN put the d states of Zn and Cd 1.6 to 3.2 eV too high.", "Energies are from the Fermi level, and states are counted down to −12 eV, or −17 for V 3d and Zn 3d. A shell may have gaps between its marks, so its centre is a mean and needn't be a level. Weight in a distant band can pull a mark far out, and the centre too.", "Densities of states are of both spins, and are converged to about 5%, except beside narrow peaks and in dips. Those at the Fermi level are averaged over about 0.1 eV, so beside a steep edge they take in its tail.", "The remaining notes are on the crystal's structure and ground state.", "r²SCAN can give a metal moments that are too large, or that the real one lacks, and can choose the wrong order."], "caution": "Some of these results are doubtful; see the notes after them.", "values": {"filled_shells": {"V 3d": {"electrons_per_atom": 4.4, "centre_eV": -1.41, "lower_mark_eV": -4.4, "upper_mark_eV": -0.3}, "Cu 3d": {"electrons_per_atom": 9.8, "centre_eV": -3.28, "lower_mark_eV": -4.1, "upper_mark_eV": -2.4}, "Zn 3d": {"electrons_per_atom": 10.0, "centre_eV": -7.75, "lower_mark_eV": -8.4, "upper_mark_eV": -7.2}}, "states_at_the_fermi_level_per_eV_per_atom": 0.27, "mean_states_per_eV_per_atom_in_ranges_from_the_fermi_level": {"−1.5 to 0 eV": 0.45, "−0.3 to 0 eV": 0.33, "0 to 0.3 eV": 0.26, "0 to 1.5 eV": 0.35}, "shares_at_the_fermi_level_percent": {"V 3d": 43, "Cu 3d": 3, "Zn 3d": 2, "the rest": 52}, "states_at_the_fermi_level_per_eV_per_atom_of_its_element": {"V 3d": 0.93, "Cu 3d": 0.074, "Zn 3d": 0.007}}, "structure": {"cell": {"a": 4.178, "b": 5.868, "c": 9}, "sites": [["V", "2a", 0, 0, 0], ["Cu", "2b", 0.5, 0, 0.2713], ["Zn", "2a", 0, 0, 0.4617], ["Zn", "2b", 0.5, 0, 0.812], ["Zn", "4d", 0, 0.231, 0.7335], ["Zn", "4e", 0.5, 0.228, 0.5431]], "relaxed_in": "r²SCAN", "starting_structure": "a calculated one from the Alexandria database"}, "ground_state": {"method": "r²SCAN", "program": "our DFT code", "energy_above_hull_meV_per_atom": 68, "magnetic_order": "antiferromagnetic"}, "notes_on_the_results": {"notes": ["Within 1.5 eV of the Fermi level the density of states, per eV and atom and averaged over about 0.1 eV, is highest (0.63) at the lower end of that range. Within 1.5 eV of the Fermi level it is lowest (0.26) at +0.15 eV.", "The rest of the states lies in shells that aren't named, such as most elements' outer s, or in no orbital, as between the atoms. At the Fermi level it is so large that the named shells are a poor description. Most metals' empty p shells aren't projected on, so their neighbours' counts and shares take in part of that weight."]}, "run_times": {"this_property": ["Our DFT code, r²SCAN single point with density of states (16 atoms, 8×8×8 k-mesh, 14×14×14 k-mesh for the density of states, spin-polarised): 5.8 min on 16 vCPUs (Intel Xeon)."]}}